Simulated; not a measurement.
{"formula": "Zr2ON2", "space_group": "P1", "property": "point defect", "of": {"defect": "interstitial Zr"}, "method": {"name": "HSE06 supercell at one k-point, with the atoms held where r²SCAN left them after a search in PBEsol, and corrected for its size", "program": "VASP 6.6.1, with our DFT code for the band gap and the permittivities, and pydefect 0.10.1 for the correction"}, "notes": ["Charges from +4 to 0 were calculated, in a supercell of 80 atoms whose images lie 10.1 Å apart. There, at one mean-value k-point, away from Γ, VASP relaxed 14 defect structures with PBEsol, and then, with r²SCAN, the best at each charge that the defect held. A relaxation stops, often at its first step in the second functional, once it is predicted to gain under 4 meV more in the first or 8 meV in the second, and that gain is counted. One that runs out of steps may have up to 50 meV left. The size correction (after Kumagai and Oba) uses a static permittivity of 26 to 30 by axis.", "VASP then ran HSE06 on five of the defect's structures and on the perfect cell, with the atoms held. Those are the states that were stable in r²SCAN or might become so, with any other spin that lay lowest in PBEsol but that neither of the two could hold, and the hybrid hasn't tested any other charge. The valence-band top is the perfect cell's highest level, moved by r²SCAN's step from its k-point to the true top, and the gap of 2.6 eV is HSE06's by our DFT code.", "Each charge's spin was chosen at a k-point that splits degenerate levels, and in PBEsol unless another came close there, so a higher one may be the true one. Only its likeliest places were calculated, so a lower one may have been missed. Only the nearest neighbours are listed, so longer bonds may be left out.", "The remaining notes are on the crystal's structure and ground state.", "The gap in r²SCAN is typically 20 to 30% too narrow, by our tests."], "caution": "Some of these results are doubtful; see the notes after them.", "values": {"host_band_gap_eV": 2.65, "stable_charges": [4, 3, 2, 1, 0], "further_charges_may_be_stable": true, "transition_levels": [{"charges": "+4/+3", "above_valence_band_eV": 1.66, "below_conduction_band_eV": 0.99}, {"charges": "+3/+2", "above_valence_band_eV": 1.9, "below_conduction_band_eV": 0.75}, {"charges": "+2/+1", "above_valence_band_eV": 2.2, "below_conduction_band_eV": 0.45}, {"charges": "+1/0", "above_valence_band_eV": 2.59, "below_conduction_band_eV": 0.06}]}, "structure": {"cell": {"a": 8.784, "b": 8.788, "c": 8.79, "alpha": 109.63, "beta": 109.41, "gamma": 109.35}, "sites": [["Zr", "1a", 0, 0, 0], ["Zr", "1a", 0.0012, 0.4944, 0.5106], ["Zr", "1a", 0.0302, 0.2719, 0.8198], ["Zr", "1a", 0.21, 0.2385, 0.5383], ["Zr", "1a", 0.2387, 0.0142, 0.7858], ["Zr", "1a", 0.2442, 0.5279, 0.2992], ["Zr", "1a", 0.2882, 0.8159, 0.0389], ["Zr", "1a", 0.4627, 0.7696, 0.749], ["Zr", "1a", 0.4892, 0.0564, 0.5672], ["Zr", "1a", 0.5119, 0.5708, 0.0764], ["Zr", "1a", 0.529, 0.2729, 0.3287], ["Zr", "1a", 0.7157, 0.7443, 0.5426], ["Zr", "1a", 0.7391, 0.5291, 0.7797], ["Zr", "1a", 0.7413, 0.0186, 0.2923], ["Zr", "1a", 0.7876, 0.3154, 0.0439], ["Zr", "1a", 0.9616, 0.7697, 0.2564], ["O", "1a", 0.0242, 0.7512, 0.0315], ["O", "1a", 0.2342, 0.5567, 0.0456], ["O", "1a", 0.2908, 0.3005, 0.824], ["O", "1a", 0.4725, 0.4809, 0.2714], ["O", "1a", 0.5227, 0.0641, 0.8366], ["O", "1a", 0.7342, 0.2477, 0.2363], ["O", "1a", 0.7813, 0.2852, 0.7797], ["O", "1a", 0.9894, 0.0372, 0.2551], ["N", "1a", 0.0071, 0.2542, 0.0601], ["N", "1a", 0.0186, 0.5684, 0.2999], ["N", "1a", 0.2052, 0.7559, 0.7557], ["N", "1a", 0.2159, 0.9833, 0.5178], ["N", "1a", 0.2618, 0.49, 0.5256], ["N", "1a", 0.2816, 0.0721, 0.0606], ["N", "1a", 0.4769, 0.3012, 0.5524], ["N", "1a", 0.4851, 0.7976, 0.5154], ["N", "1a", 0.5129, 0.0191, 0.324], ["N", "1a", 0.5205, 0.7866, 0.0185], ["N", "1a", 0.7003, 0.5104, 0.012], ["N", "1a", 0.72, 0.7672, 0.8053], ["N", "1a", 0.7611, 0.7989, 0.3323], ["N", "1a", 0.7878, 0.5335, 0.556], ["N", "1a", 0.974, 0.2637, 0.5613], ["N", "1a", 0.9777, 0.9957, 0.742]], "relaxed_in": "r²SCAN", "starting_structure": "a calculated one from the Materials Project"}, "ground_state": {"method": "r²SCAN", "program": "our DFT code", "energy_above_hull_meV_per_atom": 0, "magnetic_order": "none"}, "notes_on_the_results": {"notes": ["As the Fermi level rises through the gap, the defect's charge goes from +4 to +3, then +2, then +1, then 0. (+4/+3) lies 1.66 eV above the valence-band top and 0.99 eV below the conduction-band bottom. (+3/+2) lies 1.90 eV above the valence-band top and 0.75 eV below the conduction-band bottom. (+2/+1) lies 2.20 eV above the valence-band top and 0.45 eV below the conduction-band bottom. (+1/0) lies 2.59 eV above the valence-band top and 0.06 eV below the conduction-band bottom. No negative state was found to be stable in the gap.", "Counting from the valence-band top, the study from r²SCAN's energies, in the same gap, has (+4/+3) at 1.47 eV; (+3/+2) at 1.87 eV; (+2/+1) at 2.19 eV; (+1/0) at 2.52 eV.", "At a charge of +4, it has 4 N at 1.97 to 2.11 Å. At a charge of +3, with one unpaired electron and 77% of the atoms' spin on two Zr, it has 3 N at 2.07 to 2.29 Å and 3 O at 2.19 to 2.33 Å. At a charge of +2, it has 3 N at 2.08 to 2.32 Å and 3 O at 2.18 to 2.35 Å. At a charge of +1, with one unpaired electron and 66% of the atoms' spin on two Zr, it has 3 N at 2.10 to 2.31 Å and 3 O at 2.25 to 2.39 Å. At a charge of 0, it has 3 N at 2.10 to 2.27 Å and 3 O at 2.28 to 2.43 Å.", "Where Zr has a partly filled d or f shell, its levels are less sure, since its structures and spins come from semilocal functionals, and a hybrid too can misplace such a shell. No run was made at a negative charge, since the search stops where PBEsol shows no level of the defect's own for more electrons, so such a state isn't ruled out.", "HSE06 often makes so wide a gap too narrow, by a few tenths of an eV or, in the widest, by over 2 eV, so levels may lie further from one edge or both than is given, and one just inside the true gap may be missed.", "Another form of this crystal is 2 meV per atom lower, so this one may be unstable to a distortion that this supercell can't hold."], "on_the_method": {"known_error": "This sort of defect wasn't checked systematically, but donors' levels deeper than 0.1 eV were 0.3 eV from measured ones on average, and anion vacancies' 0.5 eV."}}, "run_times": {"this_property": ["Our DFT code, r²SCAN single point (40 atoms, 3×3×3 k-mesh): 23 s on 16 vCPUs (Intel Xeon).", "Our DFT code, HSE06 single point with band energies (40 atoms, 3×3×3 k-mesh, bands at 2 k-points): 7.7 min on 32 vCPUs (Intel Xeon).", "Our DFT code, r²SCAN single point with band energies (40 atoms, 48 k-points, bands at 4 k-points): 19 s on 16 vCPUs (Intel Xeon).", "Our DFT code, r²SCAN DFPT Γ-point phonons, permittivity and Born charges with their ground state (40 atoms, 3×3×3 k-mesh, further k-points of its own for the field's response): 8.4 min on 16 vCPUs (Intel Xeon).", "pydefect, finite-size charge corrections, 20 runs: 2 to 3 s each on 4 vCPUs, summing to 44 s.", "Its runs, timed or not, include those on the perfect crystal, and the semilocal search for the defect's structures."]}}